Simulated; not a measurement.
{"material": "amorphous SiO₂/largely crystalline HfO₂ with an oxide layer of 75% Ge and 25% Gd", "family": "dipole layers between amorphous silica and largely crystalline hafnia", "design": {"dopant": "Gd", "codopant": "Ge", "share": 75}, "added_cations_1e14_per_cm2": {"Gd": 1.81, "Ge": 5.44}, "method": "Learned potentials made this structure. NEP89 quenched the two films, and PET-MAD relaxed them, and then, with every mass set to 25 u, melted the middle of the stack at 5000 K, held it at 3200 K for 4.5 ps, cooled it to 1400 K in 9 ps and then to 100 K, and relaxed it. r²SCAN in VASP at 420 eV (PAW, Γ point, dipole correction) then relaxed it for up to 12 steps, towards 0.12 eV/Å. Atoms tagged 0 stayed where the potentials put them, and those tagged 2 moved as one body. A threshold shift is the vacuum step of a blank, which is the same stack with a layer of HfO₂, less this stack's. The learned potential is poor for open 4f shells, so it melted Y in place of Gd, and only the DFT relaxation tells the two apart. There Gd is trivalent, with its 4f electrons held in the core, so their levels are left out of the gap. Our DFT code has no PAW file of Eu, Gd or Yb with 4f in the core, so VASP calculated these cells. The undoped ones are our DFT code's.", "check_against_measurements": "This method missed its check: for six elements, differences between mean shifts were 0.32 V off, where 0.25 was allowed and predicting no change gives 0.44. That supports a large change's direction, and not its size. The other quantities are unchecked. Measured with Gd alone, in other stacks: about −0.35 V from a cap of unknown dose, though +0.11 V without the gate's silicon overlayer (Caraveo-Frescas et al., Applied Physics Letters, 2012). No measured shift was compared for Ge.", "limits": "There is no silicon channel, gate metal or fixed charge, and the layer was put at the interface by hand. The potentials have no explicit long-range electrostatics. PET-MAD's energies favour large dipoles more than r²SCAN's do, so it probably exaggerates differences between layers. The slab's free faces can set its gap. The melt's height is fixed by an assumed volume for each oxide, which the added thickness mostly repeats.", "note": "This is one small glass. Its step scatters from glass to glass by 0.6 to 1.2 V, depending on the layer, so only the mean of many is a prediction. A state's shares are of its weight inside VASP's PAW spheres, and another division would give other shares.", "zero_of_the_shifts": "The blank only adds HfO₂ to HfO₂, which should shift nothing, yet its vacuum step lies 0.26 ± 0.05 V from that of the stack with no layer, for an unknown cause. So the zero of these shifts is unsure by about that much, and those from the blank were mostly more negative than the measured ones. This layer's mean shift is negative from the blank and positive from the stack with no layer, so the calculation doesn't show which way it moves a threshold.", "threshold_shift_of_all_cells_V": {"mean": -0.176, "standard_error": 0.08, "cells": 125, "mean_from_the_stack_with_no_layer": 0.092}, "r2SCAN": {"vacuum_step_hafnia_less_silica_eV": -1.51, "slab_gap_eV": 2.58, "highest_filled_state_shares": {"Si": 0.0, "O": 0.53, "Hf": 0.12, "Ge": 0.35, "Gd": 0.0}, "lowest_empty_state_shares": {"Si": 0.03, "O": 0.46, "Hf": 0.13, "Ge": 0.35, "Gd": 0.02}, "threshold_shift_V": 0.037, "largest_force_left_eV_per_angstrom": 0.337, "dopants": {"Gd": {"effective_coordination_number": 5.77, "oxygen_bond_angstrom": 2.288, "share_of_its_oxygens_on_Si": 0.0, "share_of_its_oxygens_on_Hf": 1.0}, "Ge": {"effective_coordination_number": 4.01, "oxygen_bond_angstrom": 1.819, "share_of_its_oxygens_on_Si": 0.36, "share_of_its_oxygens_on_Hf": 0.55}}, "Si_O_Si_bridges": 41, "oxygens_on_one_Si": 14, "O_O_bonds": 1}, "structure_from_the_learned_potentials": {"cell_angstrom": [10.5, 10.5, 29.0], "elements": "Si Si O O O O O Si O O Si O O O Si O O O Si O O Si Si O O O O Si O O O O Si O Si O Si O Si O O O O O Si O Si Si Si O O Si Si O O O O O O Si O O O O O Si O Si Si O Si O O O O Hf O Hf Hf Hf O O O O O O Hf Hf Hf O O O Hf Hf Hf O O O O O Hf O O O O Hf Hf O O Hf O Hf O O O Hf Hf O O O Hf Hf O O Hf O Hf Hf O Hf O Hf O O O O O O O O O O O O Ge Ge Ge Ge Ge O O O Ge O O O O O Gd O O O O O Gd O O", "tags": "00011101010000001100100100011011000111101101111110000000010110110001011022212212211211211212211211212222111122221212121212111122212211111111222211111111111111111111111", "positions_angstrom": [[7.484, 8.54, 6.1], [7.099, 0.85, 6.088], [1.597, 6.34, 5.757], [4.994, 0.317, 11.894], [4.965, 4.871, 11.996], [8.005, 8.606, 12.195], [4.735, 9.194, 8.766], [1.982, 7.567, 11.148], [6.748, 2.186, 5.222], [1.322, 6.377, 10.292], [2.865, 2.581, 6.225], [6.34, 3.605, 7.332], [8.898, 7.745, 6.146], [1.711, 3.65, 5.788], [1.023, 4.974, 6.399], [5.766, 0.5, 6.988], [3.2, 6.945, 12.009], [8.739, 7.654, 16.953], [5.43, 6.338, 5.863], [4.28, 2.982, 5.585], [5.892, 2.624, 10.918], [6.027, 9.98, 8.238], [9.657, 0.68, 7.918], [9.853, 2.587, 11.419], [5.428, 6.012, 7.478], [2.886, 7.628, 7.714], [1.308, 4.886, 8.001], [4.534, 6.29, 12.639], [10.058, 4.559, 9.737], [9.919, 5.189, 6.207], [6.39, 0.392, 9.556], [8.365, 5.375, 16.129], [6.574, 5.019, 8.115], [10.076, 2.051, 8.713], [5.82, 3.424, 5.792], [1.611, 2.808, 10.103], [5.315, 1.149, 10.534], [0.932, 3.418, 13.823], [2.066, 2.624, 14.717], [6.456, 7.503, 5.434], [3.845, 1.351, 9.898], [5.817, 7.232, 12.417], [7.07, 8.876, 7.648], [1.683, 2.515, 16.289], [5.304, 4.103, 10.621], [6.396, 4.887, 9.708], [8.734, 6.907, 15.488], [5.987, 0.37, 13.153], [6.879, 8.108, 13.229], [3.097, 2.569, 7.824], [2.08, 8.963, 5.628], [1.762, 10.338, 6.459], [2.645, 7.499, 6.11], [8.332, 1.097, 7.108], [2.472, 10.2, 7.902], [7.482, 9.965, 5.288], [10.321, 6.966, 8.158], [2.517, 8.698, 10.123], [4.007, 6.961, 5.42], [0.484, 5.755, 9.088], [6.06, 9.385, 13.85], [2.395, 1.121, 5.704], [9.589, 10.475, 10.362], [3.91, 3.992, 9.816], [0.201, 0.15, 6.788], [9.241, 6.435, 7.037], [7.943, 5.784, 7.728], [0.01, 2.996, 9.958], [3.154, 8.936, 8.636], [7.527, 7.286, 14.495], [3.058, 2.679, 9.404], [5.884, 4.93, 5.136], [5.617, 4.187, 21.848], [5.619, 7.688, 21.841], [8.144, 0.694, 22.042], [7.817, 6.064, 18.257], [8.141, 7.692, 22.039], [4.36, 0.688, 23.425], [5.318, 0.821, 19.84], [9.61, 4.19, 23.437], [2.89, 7.684, 22.032], [3.422, 3.479, 14.52], [4.287, 5.817, 19.624], [0.37, 0.7, 21.844], [8.586, 4.024, 13.607], [1.542, 5.987, 20.176], [4.362, 4.186, 23.431], [5.349, 0.488, 16.135], [0.163, 7.59, 19.753], [5.65, 2.44, 23.805], [9.573, 5.863, 19.207], [0.366, 4.188, 21.854], [9.61, 7.691, 23.426], [2.808, 6.084, 18.288], [5.526, 4.205, 19.79], [3.211, 2.434, 23.86], [3.667, 9.958, 16.129], [9.132, 0.551, 17.808], [0.402, 9.442, 23.788], [6.685, 9.467, 20.097], [1.778, 9.438, 22.321], [0.368, 7.686, 21.843], [2.894, 0.691, 22.035], [3.211, 9.436, 23.846], [1.969, 8.608, 14.57], [7.816, 9.422, 18.087], [2.719, 2.362, 17.992], [6.797, 4.327, 18.181], [8.46, 5.946, 23.859], [9.614, 0.692, 23.429], [5.621, 0.698, 21.846], [1.774, 2.438, 22.334], [3.849, 7.938, 18.292], [5.65, 9.439, 23.793], [1.546, 2.425, 20.086], [7.026, 5.94, 22.33], [9.021, 10.288, 12.196], [8.142, 4.191, 22.051], [0.594, 10.394, 16.141], [3.212, 5.941, 23.857], [5.343, 7.813, 19.756], [7.029, 9.442, 22.329], [9.584, 2.796, 19.291], [1.466, 9.278, 20.188], [9.277, 0.461, 15.602], [6.35, 0.54, 18.104], [4.359, 7.685, 23.42], [1.774, 5.935, 22.333], [8.463, 9.441, 23.857], [0.446, 4.136, 19.758], [0.4, 5.942, 23.805], [7.026, 2.442, 22.336], [7.488, 10.076, 16.099], [2.14, 0.394, 18.33], [6.587, 7.691, 18.183], [9.694, 9.436, 14.061], [6.807, 6.014, 20.145], [4.384, 1.97, 16.991], [2.276, 1.072, 14.2], [8.312, 2.464, 15.984], [8.462, 2.44, 23.864], [5.65, 5.939, 23.797], [0.402, 2.438, 23.808], [2.89, 4.187, 22.048], [7.772, 3.926, 15.152], [2.662, 9.229, 18.798], [4.415, 4.701, 15.245], [0.434, 8.188, 13.878], [2.126, 10.199, 15.31], [4.257, 2.596, 19.523], [3.862, 5.232, 16.815], [9.66, 1.33, 13.769], [9.904, 2.939, 13.127], [7.416, 0.811, 12.556], [9.516, 9.95, 9.035], [4.115, 9.688, 19.86], [1.453, 7.77, 18.181], [1.816, 4.272, 18.273], [7.855, 2.35, 18.183], [5.566, 1.311, 14.393], [6.063, 4.086, 15.246], [4.303, 6.106, 14.234], [0.776, 8.122, 12.152], [10.167, 6.837, 14.717], [0.131, 0.663, 19.553], [9.339, 9.02, 19.392], [6.737, 2.414, 20.182]]}, "structure_after_r2SCAN": {"cell_angstrom": [10.5, 10.5, 29.0], "elements": "Si Si O O O O O Si O O Si O O O Si O O O Si O O Si Si O O O O Si O O O O Si O Si O Si O Si O O O O O Si O Si Si Si O O Si Si O O O O O O Si O O O O O Si O Si Si O Si O O O O Hf O Hf Hf Hf O O O O O O Hf Hf Hf O O O Hf Hf Hf O O O O O Hf O O O O Hf Hf O O Hf O Hf O O O Hf Hf O O O Hf Hf O O Hf O Hf Hf O Hf O Hf O O O O O O O O O O O O Ge Ge Ge Ge Ge O O O Ge O O O O O Gd O O O O O Gd O O", "tags": "00011101010000001100100100011011000111101101111110000000010110110001011022212212211211211212211211212222111122221212121212111122212211111111222211111111111111111111111", "positions_angstrom": [[7.484, 8.54, 6.1], [7.099, 0.85, 6.088], [1.597, 6.34, 5.757], [5.253, 0.327, 11.933], [5.107, 4.888, 11.984], [8.379, 8.439, 12.162], [4.735, 9.194, 8.766], [2.144, 7.536, 11.151], [6.748, 2.186, 5.222], [1.437, 6.383, 10.268], [2.865, 2.581, 6.225], [6.34, 3.605, 7.332], [8.898, 7.745, 6.146], [1.711, 3.65, 5.788], [1.023, 4.974, 6.399], [5.766, 0.5, 6.988], [3.407, 6.957, 11.979], [9.106, 7.586, 16.892], [5.43, 6.338, 5.863], [4.28, 2.982, 5.585], [6.008, 2.624, 10.904], [6.027, 9.98, 8.238], [9.657, 0.68, 7.918], [9.961, 2.509, 11.35], [5.428, 6.012, 7.478], [2.886, 7.628, 7.714], [1.308, 4.886, 8.001], [4.721, 6.295, 12.675], [10.127, 4.571, 9.771], [9.919, 5.189, 6.207], [6.427, 0.39, 9.523], [8.794, 5.285, 16.098], [6.574, 5.019, 8.115], [10.076, 2.051, 8.713], [5.82, 3.424, 5.792], [1.681, 2.816, 10.06], [5.414, 1.152, 10.552], [1.359, 3.301, 13.462], [2.524, 2.57, 14.372], [6.456, 7.503, 5.434], [3.923, 1.352, 9.947], [6.055, 7.186, 12.485], [7.07, 8.876, 7.648], [2.221, 2.601, 15.947], [5.405, 4.099, 10.634], [6.466, 4.895, 9.702], [9.108, 6.811, 15.466], [6.449, 0.318, 13.016], [7.23, 8.001, 13.21], [3.097, 2.569, 7.824], [2.08, 8.963, 5.628], [1.762, 10.338, 6.459], [2.645, 7.499, 6.11], [8.332, 1.097, 7.108], [2.472, 10.2, 7.902], [7.482, 9.965, 5.288], [10.321, 6.966, 8.158], [2.591, 8.703, 10.132], [4.007, 6.961, 5.42], [0.524, 5.776, 9.104], [6.502, 9.359, 13.771], [2.395, 1.121, 5.704], [10.167, 10.199, 10.28], [4.014, 3.971, 9.815], [0.201, 0.15, 6.788], [9.241, 6.435, 7.037], [7.943, 5.784, 7.728], [0.08, 2.996, 9.923], [3.154, 8.936, 8.636], [7.898, 7.187, 14.46], [3.14, 2.672, 9.408], [5.884, 4.93, 5.136], [6.035, 4.173, 21.804], [6.038, 7.674, 21.797], [8.563, 0.68, 21.998], [8.312, 6.06, 18.318], [8.56, 7.678, 21.995], [4.779, 0.673, 23.381], [5.72, 0.746, 19.778], [10.028, 4.176, 23.393], [3.309, 7.67, 21.988], [3.916, 3.371, 14.13], [4.729, 5.704, 19.67], [0.788, 0.686, 21.8], [9.042, 4.0, 13.596], [2.038, 5.923, 20.185], [4.78, 4.171, 23.387], [5.943, 0.521, 15.986], [0.734, 7.562, 19.642], [6.069, 2.425, 23.761], [10.016, 5.786, 19.261], [0.784, 4.174, 21.81], [10.029, 7.676, 23.382], [3.225, 5.967, 18.261], [5.992, 4.176, 19.746], [3.629, 2.419, 23.816], [4.196, 10.13, 15.852], [9.576, 0.466, 17.762], [0.82, 9.428, 23.744], [7.138, 9.494, 20.074], [2.197, 9.424, 22.277], [0.787, 7.672, 21.799], [3.313, 0.676, 21.991], [3.63, 9.421, 23.802], [2.372, 8.608, 14.516], [8.24, 9.354, 18.09], [3.428, 2.636, 17.558], [7.278, 4.342, 18.158], [8.879, 5.931, 23.815], [10.032, 0.677, 23.385], [6.04, 0.684, 21.802], [2.193, 2.424, 22.29], [4.365, 7.631, 18.173], [6.068, 9.424, 23.749], [1.94, 2.51, 20.299], [7.445, 5.926, 22.286], [9.436, 10.089, 12.126], [8.56, 4.177, 22.007], [1.071, 10.471, 16.061], [3.63, 5.926, 23.813], [5.7, 7.741, 19.67], [7.447, 9.428, 22.285], [10.099, 2.756, 19.148], [1.906, 9.245, 20.05], [9.697, 0.427, 15.598], [6.75, 0.486, 18.041], [4.778, 7.671, 23.376], [2.192, 5.921, 22.289], [8.882, 9.427, 23.813], [0.885, 4.117, 19.735], [0.819, 5.928, 23.761], [7.445, 2.427, 22.292], [7.946, 10.031, 16.043], [2.717, 0.996, 18.277], [7.028, 7.656, 18.196], [10.049, 9.375, 14.083], [7.264, 5.983, 20.141], [5.151, 2.161, 16.624], [2.635, 0.989, 13.92], [8.697, 2.405, 15.923], [8.881, 2.426, 23.82], [6.068, 5.925, 23.753], [0.821, 2.423, 23.764], [3.309, 4.172, 22.004], [8.165, 3.882, 15.108], [3.148, 9.287, 18.276], [4.776, 4.54, 15.121], [0.806, 8.142, 13.938], [2.576, 10.238, 15.182], [4.808, 2.592, 19.293], [4.219, 4.751, 16.79], [9.955, 1.224, 13.681], [10.232, 2.83, 13.041], [7.813, 0.582, 12.2], [9.372, 10.0, 9.056], [4.602, 9.602, 19.645], [1.728, 7.219, 17.981], [2.202, 4.169, 18.241], [8.28, 2.31, 18.178], [6.306, 1.344, 14.244], [6.508, 4.279, 14.942], [4.458, 6.044, 14.257], [0.988, 8.122, 12.174], [10.552, 6.759, 14.702], [0.846, 0.748, 19.399], [9.711, 8.741, 19.24], [7.182, 2.373, 20.183]]}, "run_times": ["melt and quench of 2 cells with the learned potential PET-MAD, 64 runs (167 atoms): 2,115 to 6,260 s each on 4 vCPUs (AMD EPYC, Intel Xeon).", "r²SCAN relaxation in VASP, 127 runs (167 atoms): 898 to 16,058 s each on 16 vCPUs (AMD EPYC, Intel Xeon).", "HSE06 single point in VASP, 4 runs (167 atoms): 1,691 to 2,529 s each on 16 vCPUs (AMD EPYC).", "r²SCAN relaxation in VASP, with no result as it passed its time limit: 24,004 s on 16 vCPUs (AMD EPYC)."]}